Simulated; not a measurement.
{"title": "On chlorinated monoclinic HfO₂(-111), with 9.2 Cl per nm², one Hf atom takes 2 THF", "sort": "ligand addition", "process": "A model of a step in thermal atomic layer etching. Materials and reagents are varied systematically, so this pair needn't be a known or workable etch.", "surface": "chlorinated monoclinic HfO₂(-111), with 9.2 Cl per nm². The reacting atom is one of the top Hf atoms, chosen for its bonds to Cl. As prepared it has 4 O and 3 Cl as neighbours, of which no Cl is terminal. But the starting surface here is a rebuilt form that a search found, 0.76 eV below the prepared one in r²SCAN+rVV10, in which the Hf atom has already come out onto the surface, 3.2 Å from its site, and has 5 Cl and 1 O as neighbours. Some O and Cl have also changed sites.", "notation": "Each energy is that of its equation's right side less the left, so it's negative where energy is released. What isn't in square brackets is a gas. THF is tetrahydrofuran.", "series": [{"series": "On chlorides, heavier halides and chlorinated surfaces, a metal atom takes 2 THF", "what_changes": "the surface", "here": "chlorinated monoclinic HfO₂(-111), with 9.2 Cl per nm²"}, {"series": "On chlorinated monoclinic HfO₂(-111), with 9.2 Cl per nm², one Hf atom takes 2 of a neutral base", "what_changes": "the ligand", "here": "THF"}, {"series": "On chlorinated monoclinic HfO₂(-111), with 9.2 Cl per nm², one Hf atom takes one THF after another", "what_changes": "their number", "here": 2}], "method": {"slab": "The slab was cut from the bulk crystal, with 3 trilayers, of which the lowest is held. Some of the top layer's O were each exchanged for two Cl, at places that were sought with the learned potential PET-MAD and ranked in r²SCAN+rVV10. Its back has the same ending, which is held too. For this record DFT relaxed all but the 42 held atoms of the slab's 120 (Hf₃₆O₆₀Cl₂₄), in a periodic cell of 11.87 by 12.09 Å at 114° (1.31 nm²) that is 30 Å high.", "dft": "Plane-wave PAW DFT in our DFT code, with a cutoff of 570 eV (around which the plane waves fade out), the Γ point alone, Gaussian smearing of 0.02 eV and a dipole correction. Each gas is one molecule in a box, at the same cutoff. Structures were converged on r²SCAN+rVV10's own forces, to 0.03 eV/Å unless a doubt says otherwise, by our optimiser, in which a learned potential only chooses the next point. Each energy is then a single point with a search for lower electronic states, magnetic ones included. The values in HSE06-D3(BJ), rev-vdW-DF2, RPBE and ωB97M-V are such single points on r²SCAN+rVV10's structures, and not those methods' own minima or saddles. RPBE has no dispersion term, so can put a state that dispersion binds, as it does a large adsorbed molecule, far too high.", "search": "Each changed surface was searched with the potential PET-MAD-S 1.6, learned from r²SCAN without spin, with D3(BJ) added, in 288 to 768 relaxations from random starts, short hot dynamics, ligands placed anew and hops of anions. Only forms in which every ligand is whole and bonded to the reacting atom, and no other metal atom has moved by over 1.6 Å, were counted. Those counts include a deeper search, from new starts and with more moves of anions, for the starting surface, the surface with 1 THF on its Hf atom, the surface with 2 THF on its Hf atom and the surface without its Hf atom and 4 Cl. The prepared surface stays the start unless DFT puts another form over 0.1 eV lower. The vacancy was also searched without the limit on moves, which gained 0.1 eV at most. More starts were then made from these states' forms and their relatives' (with other ligands, or more or fewer, on this slab or a like one), and most were first relaxed and ranked with a second learned potential. Such a start led DFT to the given form of [the starting surface], [the surface with 1 THF on its Hf atom] and [the surface with 2 THF on its Hf atom]. This record's counts and times leave out that ranking, and the starts that weren't kept. Molecules' shapes and spins were searched with the learned potential OrbMol-v2. DFT relaxed the lowest one or few of each, and its own lowest is given. A lower form may exist."}, "known_errors": ["This sort of step hasn't been checked against measurements on surfaces.", "A search with twice the effort and another seed led DFT to a form of one of the changed surfaces over 0.1 eV lower in 11 of 46 repeated cases (by up to 1.33 eV). Those repeats were made without any deeper search. On halides, slabs with 1.5 to 2.1 times the atoms changed 12 cases' energies by 0.076 eV on average (2.1% of their mean size), and by at most 0.22. VASP, on the same structures and where it found the same total moments, changed 26 cases' energies by 0.035 eV on average (1.3% of their mean size), and by at most 0.18. A finer k-mesh changed 24 cases' energies by 0.007 eV on average (0.2% of their mean size), and by at most 0.08.", "With two or more ligands on the atom, one search alone can miss a far lower form. ", "Molecules and crystals passed our check of the changes between like cases, against measured or tabulated enthalpies, which include the vibrations that these energies lack. r²SCAN+rVV10's mean errors, with their shares of the enthalpies' mean size, were 0.17 eV (5%) for 19 sublimations of halides, 0.10 eV (9%) for 13 gaseous dimers and adducts, 0.31 eV (33%) for 9 gas reactions that each exchange two to four F for Cl (half of it from InF₃ alone) and 0.33 eV (35%) for 4 reactions that form gaseous acetylacetonates. In the first two groups its values mostly lie above the enthalpies. On r²SCAN+rVV10's structures the four shares were 4, 8, 50 and 52% in HSE06-D3(BJ); 11, 10, 39 and 46% in rev-vdW-DF2; 43, 42, 41 and 53% in RPBE; 4, 5, 35 and 24% in ωB97M-V.", "Energies are electronic ones, extrapolated to no smearing, with no zero-point, thermal or entropy terms and no spin–orbit coupling. They hold for this slab and coverage, and the slab's size wasn't varied for this case.", "These are differences between minima. No barrier was calculated, nor any decomposition of the ligands, and each gas is the one written molecule, though some would condense or form larger ones."], "doubts": ["Its Cl are crowded, as close as about 3 Å, so taking one off also releases strain.", "Some of these results are doubtful; see the notes after them."], "values": [{"quantity": "energy to take up the last ligand", "definition": "[the surface with 1 THF on its Hf atom] + THF → [the surface with 2 THF on its Hf atom]", "eV": {"r²SCAN+rVV10": -0.73, "HSE06-D3(BJ)": -0.7, "rev-vdW-DF2": -0.64, "ωB97M-V": -0.86}}, {"quantity": "energy for the atom to leave with its ligands", "definition": "[the surface with 2 THF on its Hf atom] → [the surface without its Hf atom and 4 Cl] + HfCl₄(THF)₂", "eV": {"r²SCAN+rVV10": 1.87, "HSE06-D3(BJ)": 2.15, "rev-vdW-DF2": 1.58, "ωB97M-V": 2.07}}, {"quantity": "energy for the atom to leave as its plain halide", "definition": "[the starting surface] → [the surface without its Hf atom and 4 Cl] + HfCl₄", "eV": {"r²SCAN+rVV10": 2.27, "HSE06-D3(BJ)": 2.53, "rev-vdW-DF2": 1.85, "RPBE": 0.02, "ωB97M-V": 2.51}, "agreement": "The 4 methods with dispersion agree on the sign, and span 0.68 eV, or 30% of r²SCAN+rVV10's value."}, {"quantity": "energy of the whole removal from this site", "definition": "[the starting surface] + 2 THF → [the surface without its Hf atom and 4 Cl] + HfCl₄(THF)₂", "eV": {"r²SCAN+rVV10": 0.33, "HSE06-D3(BJ)": 0.77, "rev-vdW-DF2": 0.2}}], "notes": ["With 1 THF, 1 of the surface's own O has changed site. That state's energy includes this, on which the methods can differ much.", "With 1 THF, the Hf atom has moved 4.0 Å from its place in the rebuilt surface, and is already partly removed.", "In the search for the surface with 2 THF on its Hf atom, the learned potential met a form 0.22 eV below the given one, in which a ligand was no longer bonded to the reacting atom, and which DFT didn't calculate. That form was passed over, so the state may be metastable.", "With 2 THF, 1 of the surface's own O has changed site. That state's energy includes this, on which the methods can differ much.", "With 2 THF, the Hf atom has moved 5.6 Å from its place in the rebuilt surface, and is already partly removed.", "Around the vacancy, 1 of the surface's own O has changed site. That state's energy includes this, on which the methods can differ much."], "states": {"about": "All of these are r²SCAN+rVV10's, unless a key names another method. An atom's number is its place in the cell, and a bonded neighbour is any atom within about 1.3 times the sum of the covalent radii. A slab's gap and edges are those of the whole thin slab at its k-points, surface states and underside included, so they aren't the material's own. Where a molecule has no bound empty level, its LUMO is a state of its box. The dipole is the whole cell's, and is positive where its positive end is on top. Numbers differ from state to state. Positions are those of the reacting atom, its ligands and their bonded neighbours, or of the atoms around a vacancy, with the vacuum along +z.", "each": [{"state": "the starting surface", "formula": "Hf₃₆O₆₀Cl₂₄", "other_starts_relaxed_by_dft_lie_higher_by_eV": [0.72, 0.72, 0.75, 0.76], "bonded_neighbours_Å": {"Hf107": "O104 2.06, Cl109 2.29, Cl110 2.34, Cl120 2.50, Cl114 2.52, Cl116 2.86"}, "bonds_that_tie_it_to_the_surface_Å": {"Hf107": [2.06, 2.5, 2.52, 2.86]}, "bader_charges_e": {"Hf107": 2.5}, "gap_eV": {"r²SCAN+rVV10": 3.55, "HSE06-D3(BJ)": 4.51}, "band_edges_from_the_vacuum_eV": {"r²SCAN+rVV10": {"highest_filled": -7.9, "lowest_empty": -4.36}, "HSE06-D3(BJ)": {"highest_filled": -8.5, "lowest_empty": -4.0}}, "dipole_e_Å": -0.1, "positions_Å": "O104 6.71 9.08 15.71; Hf107 6.29 8.54 17.65; Cl109 7.94 8.76 19.23; Cl110 4.61 7.65 19.00; Cl114 7.03 6.25 16.92; Cl116 3.93 8.69 16.04; Cl120 5.54 10.93 17.63"}, {"state": "the surface with 1 THF on its Hf atom", "formula": "Hf₃₆C₄H₈O₆₁Cl₂₄", "other_starts_relaxed_by_dft_lie_higher_by_eV": [0.15, 0.16, 0.16, 0.75, 0.75, 0.83, 0.92], "bonded_neighbours_Å": {"Hf107": "O121 2.17, Cl110 2.34, Cl120 2.35, Cl119 2.47, Cl117 2.52, Cl114 2.58"}, "bonds_that_tie_it_to_the_surface_Å": {"Hf107": [2.47, 2.52, 2.58]}, "ligands'_bonds_to_metal_atoms_Å": ["THF: O121–Hf107 2.17"], "rise_from_its_starting_place_Å": 1.21, "bader_charges_e": {"Hf107": 2.53, "O121": -1.12, "sum over the ligands": 0.1}, "gap_eV": {"r²SCAN+rVV10": 3.62, "HSE06-D3(BJ)": 4.6}, "dipole_e_Å": 0.87}, {"state": "the surface with 2 THF on its Hf atom", "formula": "Hf₃₆C₈H₁₆O₆₂Cl₂₄", "other_starts_relaxed_by_dft_lie_higher_by_eV": [0.11, 0.2, 0.66, 0.72, 0.82, 0.86], "bonded_neighbours_Å": {"Hf107": "O121 2.13, O134 2.15, Cl120 2.37, Cl110 2.38, Cl117 2.46, Cl119 2.50"}, "bonds_that_tie_it_to_the_surface_Å": {"Hf107": [2.46, 2.5]}, "ligands'_bonds_to_metal_atoms_Å": ["THF: O121–Hf107 2.13", "THF: O134–Hf107 2.15"], "rise_from_its_starting_place_Å": 1.9, "bader_charges_e": {"Hf107": 2.57, "O121": -1.13, "O134": -1.15, "sum over the ligands": 0.18}, "gap_eV": {"r²SCAN+rVV10": 3.61, "HSE06-D3(BJ)": 4.61}, "band_edges_from_the_vacuum_eV": {"r²SCAN+rVV10": {"highest_filled": -6.36, "lowest_empty": -2.75}, "HSE06-D3(BJ)": {"highest_filled": -6.97, "lowest_empty": -2.36}}, "dipole_e_Å": 1.08, "positions_Å": "Hf107 -1.14 5.81 19.55; Cl110 -0.84 7.77 20.87; Cl117 -1.66 3.93 18.06; Cl119 -1.33 7.31 17.57; Cl120 -0.77 4.29 21.33; O121 -3.23 5.96 19.92; C122 -4.03 7.21 19.97; C123 -5.44 6.74 20.25; C124 -5.25 5.41 20.96; C125 -4.11 4.80 20.18; H126 -3.90 7.71 19.02; H127 -3.60 7.80 20.78; H128 -5.97 6.59 19.30; H129 -5.99 7.48 20.84; H130 -6.13 4.77 20.94; H131 -4.95 5.56 22.00; H132 -4.42 4.40 19.21; H133 -3.51 4.07 20.72; O134 0.96 5.83 19.10; C135 1.71 6.99 18.62; C136 3.12 6.80 19.16; C137 3.19 5.32 19.60; C138 1.90 4.70 19.12; H139 1.20 7.87 18.99; H140 1.66 6.98 17.53; H141 3.30 7.46 20.00; H142 3.85 7.03 18.38; H143 4.05 4.80 19.16; H144 3.26 5.24 20.68; H145 1.96 4.32 18.10; H146 1.47 3.94 19.77"}, {"state": "THF", "formula": "C₄H₈O", "bader_charges_e": {"O1": -1.09}}, {"state": "the surface without its Hf atom and 4 Cl", "formula": "Hf₃₅O₆₀Cl₂₀", "other_starts_relaxed_by_dft_lie_higher_by_eV": [0.0, 0.34, 0.34, 0.5], "bonded_neighbours_Å": {"Cl115": "Hf94 2.48, Hf101 2.60", "O104": "Hf88 1.93, Hf101 1.98", "Hf101": "O104 1.98, O98 1.98, O77 2.00, O93 2.15, O87 2.29, Cl115 2.60", "Hf94": "O99 2.06, O85 2.11, O82 2.12, O93 2.16, O73 2.22, Cl115 2.48, Cl111 2.68", "Cl108": "Hf59 2.53, Hf89 2.55", "Cl109": "Hf95 2.54, Hf100 2.62", "Hf89": "O105 2.04, O80 2.05, O85 2.20, O83 2.25, O71 2.34, Cl114 2.38, Cl108 2.55", "Hf88": "O104 1.93, O84 2.08, O92 2.14, O79 2.20, O72 2.24, O87 2.26, Cl113 2.69"}, "gap_eV": {"r²SCAN+rVV10": 3.48, "HSE06-D3(BJ)": 4.45}, "dipole_e_Å": 0.34, "positions_Å": "Hf88 2.24 9.04 14.48; Hf89 7.80 5.41 14.71; Hf94 8.46 9.37 14.71; Hf101 5.12 10.62 14.81; O104 3.85 9.27 15.52; Cl108 5.81 6.82 13.96; Cl109 3.71 5.14 16.27; Cl115 6.57 9.03 16.29"}, {"state": "HfCl₄(THF)₂", "formula": "HfC₈H₁₆O₂Cl₄", "other_starts_relaxed_by_dft_lie_higher_by_eV": [0.08], "bonded_neighbours_Å": {"Hf1": "O19 2.27, O6 2.27, Cl3 2.35, Cl5 2.35, Cl4 2.41, Cl2 2.41"}, "bader_charges_e": {"Hf1": 2.54, "Cl2": -0.68, "Cl3": -0.65, "Cl4": -0.68, "Cl5": -0.65, "O6": -1.13, "O19": -1.13}, "homo_lumo_gap_eV": {"r²SCAN+rVV10": 5.19, "HSE06-D3(BJ)": 6.15}, "positions_Å": "Hf1 9.21 11.57 10.26; Cl2 7.74 11.28 8.38; Cl3 7.55 12.36 11.73; Cl4 10.87 11.14 11.96; Cl5 10.19 13.58 9.51; O6 8.58 9.44 10.71; C7 9.41 8.37 11.26; C8 8.53 7.14 11.20; C9 7.15 7.73 11.48; C10 7.18 9.00 10.65; H11 10.32 8.31 10.66; H12 9.67 8.64 12.28; H13 8.83 6.39 11.93; H14 8.56 6.68 10.21; H15 7.04 7.96 12.54; H16 6.33 7.07 11.18; H17 6.94 8.82 9.60; H18 6.57 9.81 11.03; O19 10.67 10.40 8.97; C20 12.12 10.65 8.98; C21 12.61 10.04 7.68; C22 11.67 8.85 7.50; C23 10.34 9.45 7.90; H24 12.52 10.15 9.86; H25 12.26 11.72 9.07; H26 12.49 10.75 6.86; H27 13.66 9.76 7.75; H28 11.95 8.04 8.18; H29 11.65 8.47 6.49; H30 9.87 10.02 7.10; H31 9.62 8.75 8.31"}, {"state": "HfCl₄", "formula": "HfCl₄", "bonded_neighbours_Å": {"Hf1": "Cl5 2.30, Cl4 2.30, Cl2 2.30, Cl3 2.30"}, "bader_charges_e": {"Hf1": 2.39, "Cl5": -0.6}}]}, "notes_on_the_results": {"doubts": ["In the surface with 2 THF on its Hf atom the ligands come within 2.3 Å of their periodic images, so its energy is that of a crowded layer."]}, "run_times": ["r²SCAN+rVV10 relaxation in our DFT code, with the learned potential PET-MAD choosing the steps, 33 runs (115 to 146 atoms): 49 to 282 s each on 16 vCPUs (AMD EPYC, AMD EPYC 9755, Intel Xeon, Intel Xeon 6975P-C).", "r²SCAN+rVV10 single point in our DFT code, with a search for lower electronic states, 33 runs (115 to 146 atoms): 109 to 395 s each on 16 vCPUs (AMD EPYC, AMD EPYC 9755, Intel Xeon).", "search for low forms with the learned potential PET-MAD and D3(BJ), 6 runs (115 to 146 atoms): 2,197 to 5,124 s each on 16 vCPUs (AMD EPYC, Intel Xeon).", "search for low forms with the learned potential PET-MAD and D3(BJ), 3 runs (115 to 120 atoms): 1,703 to 2,134 s each on 32 vCPUs (AMD EPYC, Intel Xeon).", "rev-vdW-DF2 single point in our DFT code, with a search for lower electronic states, 5 runs (115 to 146 atoms): 59 to 193 s each on 16 vCPUs (AMD EPYC, AMD EPYC 9755).", "RPBE single point in our DFT code, with a search for lower electronic states, 5 runs (115 to 146 atoms): 42 to 152 s each on 16 vCPUs (AMD EPYC, AMD EPYC 9755).", "HSE06-D3(BJ) single point in our DFT code, with a search for lower electronic states, 3 runs (120 to 146 atoms): 22 to 29 s each on one H100.", "ωB97M-V single point in our DFT code, with a search for lower electronic states, 3 runs (120 to 146 atoms): 77 to 89 s each on one H100.", "search for a molecule's low forms with the learned potential OrbMol-v2, 3 runs (5 to 31 atoms): 9 to 175 s each on 8 vCPUs (AMD EPYC, Intel Xeon).", "r²SCAN+rVV10 relaxation of a molecule in our DFT code, with the learned potential OrbMol-v2 choosing the steps, 4 runs (5 to 31 atoms): 16 to 217 s each on 16 vCPUs (AMD EPYC, Intel Xeon).", "r²SCAN+rVV10 single point of a molecule in our DFT code, with a search for lower electronic states, 2 runs (5 to 13 atoms): 41 s each on 8 vCPUs (AMD EPYC).", "rev-vdW-DF2 single point of a molecule in our DFT code, with a search for lower electronic states, 2 runs (5 to 13 atoms): 23 to 26 s each on 8 vCPUs (AMD EPYC).", "RPBE single point of a molecule in our DFT code, with a search for lower electronic states, 2 runs (5 to 13 atoms): 12 to 13 s each on 8 vCPUs (AMD EPYC).", "HSE06-D3(BJ) single point of a molecule in our DFT code, with a search for lower electronic states (13 atoms): 38 s on 8 vCPUs (AMD EPYC).", "a run of our DFT code that needed more memory (13 atoms): 41 s on 8 vCPUs (AMD EPYC).", "ωB97M-V single point of a molecule in our DFT code, with a search for lower electronic states, 2 runs (5 to 13 atoms): 16 to 18 s each on one H200.", "HSE06-D3(BJ) single point in our DFT code, with a search for lower electronic states (115 atoms): 23 s on one H200.", "ωB97M-V single point in our DFT code, with a search for lower electronic states (115 atoms): 60 s on one H200.", "r²SCAN+rVV10 single point of a molecule in our DFT code, with a search for lower electronic states, 2 runs (31 atoms): 135 to 183 s each on 16 vCPUs (AMD EPYC, Intel Xeon 6975P-C).", "rev-vdW-DF2 single point of a molecule in our DFT code, with a search for lower electronic states (31 atoms): 59 s on 16 vCPUs (AMD EPYC).", "RPBE single point of a molecule in our DFT code, with a search for lower electronic states (31 atoms): 72 s on 16 vCPUs (Intel Xeon).", "HSE06-D3(BJ) single point of a molecule in our DFT code, with a search for lower electronic states (31 atoms): 158 s on 16 vCPUs (Intel Xeon).", "a run of our DFT code that needed more memory (31 atoms): 98 s on 16 vCPUs (AMD EPYC).", "ωB97M-V single point of a molecule in our DFT code, with a search for lower electronic states (31 atoms): 247 s on 32 vCPUs (AMD EPYC 9755).", "HSE06-D3(BJ) single point of a molecule in our DFT code, with a search for lower electronic states (5 atoms): 12 s on one H100.", "HSE06-D3(BJ) single point in our DFT code, with a search for lower electronic states (115 atoms): 547 s on 16 vCPUs (AMD EPYC).", "ωB97M-V single point in our DFT code, with a search for lower electronic states (115 atoms): 2,744 s on 16 vCPUs (AMD EPYC)."]}